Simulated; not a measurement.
{"formula": "La3RuBi", "space_group": "Pm", "property": "relaxed structure and formation energy", "method": {"name": "r²SCAN+rVV10", "program": "our DFT code", "known_error": "On compounds with a large volume per atom in our tests, it missed measured formation enthalpies by 0.06 eV per atom and volumes by 1.7% on average. Its competing phases and elements may have used any of our builds. Put on one zero, their energies agreed within 0.13 meV per atom in nine of ten, but about one magnetic run in fifty ended in another state."}, "notes": ["The values with spin–orbit coupling rest on a further run, with no atom moved and the spins started along c. All the others leave it out. In our tests on six compounds, our DFT code and VASP differed by 0.01 eV per atom on average in the coupling's effect on the formation energy.", "The hull is built from a list of measured and predicted phases of these elements, in the same method. Most of those were relaxed by a learned potential and then loosely by DFT, which in a few left the potential's cell as it was.", "In our tests the cohesive energies of 22 transition metals missed by 0.4 eV per atom on average, and a compound carries its elements' errors in proportion.", "Without spin–orbit coupling, which lowers free atoms of Tl, Pb, Bi and Po, the cohesive energy is too high.", "The states at the Fermi level are averaged over about 0.1 eV.", "A label such as La1 counts that element's sites, in the structure's order.", "The formation energy is relative to double hcp La, hcp Ru and rhombohedral Bi.", "r²SCAN+rVV10 can give a metal moments that are too large, or that the real one lacks, and can choose the wrong order."], "structure": {"cell": {"a": 8.678, "b": 4.614, "c": 8.856, "beta": 119.72}, "sites": [["La", "1a", 0, 0, 0], ["La", "1a", 0.1972, 0, 0.5684], ["La", "1a", 0.5627, 0, 0.1433], ["La", "1b", 0.329, 0.5, 0.3162], ["La", "1b", 0.5938, 0.5, 0.837], ["La", "1b", 0.7987, 0.5, 0.5768], ["Ru", "1a", 0.4728, 0, 0.4144], ["Ru", "1a", 0.707, 0, 0.7443], ["Bi", "1b", 0.2311, 0.5, 0.8797], ["Bi", "1b", 0.9126, 0.5, 0.2638]], "relaxed_in": "r²SCAN+rVV10", "before_relaxation": {"source": "a calculated one from the Alexandria database", "space_group": "Pm", "cell": {"a": 8.691, "b": 4.655, "c": 8.882, "beta": 118.95}, "sites": [["La", "1a", 0, 0, 0], ["La", "1a", 0.2024, 0, 0.5665], ["La", "1a", 0.5631, 0, 0.1435], ["La", "1b", 0.3246, 0.5, 0.3053], ["La", "1b", 0.5965, 0.5, 0.8425], ["La", "1b", 0.7931, 0.5, 0.5767], ["Ru", "1a", 0.4729, 0, 0.4106], ["Ru", "1a", 0.6969, 0, 0.7421], ["Bi", "1b", 0.2273, 0.5, 0.8726], ["Bi", "1b", 0.9155, 0.5, 0.2678]]}}, "values": {"formation_energy_eV_per_atom": -0.674, "energy_above_hull_meV_per_atom": 60, "cohesive_energy_eV_per_atom": 5.06, "band_gap_eV": 0.0, "states_at_fermi_level_per_eV_per_atom": 0.69, "unenhanced_sommerfeld_coefficient_mJ_per_K2_per_mol_of_atoms": 1.63, "density_g_per_cm3": 7.84, "volume_Å3_per_atom": 30.79, "magnetic_order": "antiferromagnetic", "kind_of_order_is_decided_in_this_method": true, "net_moment_μB_per_formula_unit": 0.0, "formation_energy_with_spin_orbit_eV_per_atom": -0.663, "band_gap_with_spin_orbit_eV": 0.0, "states_at_fermi_level_with_spin_orbit_per_eV_per_atom": 0.69, "dimensions_of_bonding": 3, "is_polar": true, "nearest_neighbours_Å": {"La–Ru": 2.43, "La–Bi": 3.35}, "neighbours": {"La1": "1 Ru at 2.43 Å, 4 Bi (2 at 3.55 and 2 at 3.62 Å) and 6 La (2 at 3.66, 2 at 3.84 and 2 at 3.99 Å) [1 more Ru at 3.92 Å]", "La2": "1 Ru at 3.29 Å, 4 Bi (2 at 3.48 and 2 at 3.49 Å) and 6 La (2 at 3.76, 2 at 3.84 and 2 at 4.19 Å) [1 more Ru at 3.89 Å]", "La3": "1 Ru at 2.87 Å, 4 Bi (2 at 3.52 and 2 at 3.53 Å) and 4 La (2 at 3.67 and 2 at 3.85 Å)", "La4 and La5": "2 Ru at 2.56 to 2.79 Å (112 to 129° apart), 2 Bi at 3.35 to 3.52 Å and 8 La at 3.54 to 4.01 Å", "La6": "4 Ru (2 at 3.05 and 2 at 3.37 Å), 2 Bi at 3.36 and 3.37 Å and 8 La (2 at 3.54 to 3.55 and 6 at 3.99 to 4.19 Å)", "Ru1": "6 La (2 at 2.56, 1 at 2.87 and 3 at 3.29 to 3.37 Å) and 1 Ru at 2.60 Å", "Ru2": "5 La (1 at 2.43, 2 at 2.79 and 2 at 3.05 Å) and 1 Ru at 2.60 Å", "Bi1 and Bi2": "9 La at 3.35 to 3.62 Å"}, "lowest_mixture_of_other_formulas": [{"formula": "La5RuBi2", "space_group": "Pnma", "share_of_atoms": 0.8, "formation_energy_eV_per_atom": -0.823, "structure_is_from": "Alexandria"}, {"formula": "La2Ru", "space_group": "Pnma", "share_of_atoms": 0.15, "formation_energy_eV_per_atom": -0.296, "structure_is_from": "OQMD"}, {"formula": "Ru", "share_of_atoms": 0.05}], "energy_above_that_mixture_meV_per_atom": 28}, "notes_on_the_results": {"notes": ["DFT reaches this structure both by itself and after a learned potential has taken the relaxation's first steps. No distortion of lower symmetry was looked for, except any that an order of spins or orbitals brings, so the crystal may be unstable against one.", "The crystal lies 60 meV per atom above another structure of this formula, one built by analogy with a form of La₃RuSb, in space group Pnma. That structure has a formation energy of −0.735 eV per atom and 30.8 Å³ per atom, and is listed with 20 atoms in its primitive cell. On its own mesh of k-points, that structure's gap is zero in r²SCAN+rVV10."]}, "run_times": {"relaxation_and_ground_state": ["The learned potential PET-MAD, first guess at the structure, which DFT may not use (10 atoms): 26 s on 4 vCPUs (AMD EPYC).", "Our DFT code, r²SCAN+rVV10 single point, 3 runs (10 atoms): from 26 s (112 k-points, light settings) to 1.7 min (32 k-points, spin-polarised) on 4 vCPUs (Intel Xeon), summing to 3.5 min.", "Our DFT code, r²SCAN+rVV10 single point, 16 runs (spin-polarised): from 32 s (10 atoms, 112 k-points, light settings) to 6.0 min (20 atoms, 60 k-points, light settings) on 16 vCPUs (Intel Xeon), summing to 28 min.", "Our DFT code, r²SCAN+rVV10 relaxation, 2 runs (10 atoms, spin-polarised): 1.9 min (54 k-points, 6 steps) and 4.2 min (120 k-points, 14 steps) on 16 vCPUs (Intel Xeon).", "Our DFT code, r²SCAN+rVV10 single point with band energies (20 atoms, 144 k-points, bands at 128 k-points, spin-polarised): 13 min on 16 vCPUs (Intel Xeon).", "Our DFT code, r²SCAN+rVV10 single point with density of states (20 atoms, 32 k-points, 256-point k-mesh for the density of states, spin-polarised): 3.5 min on 16 vCPUs (Intel Xeon).", "Our DFT code, r²SCAN+rVV10+SOC single point with density of states (20 atoms, 32 k-points, 256-point k-mesh for the density of states): 8.5 min on 16 vCPUs (Intel Xeon).", "Together these used 16 vCPU-hours."]}}